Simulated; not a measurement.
{"formula": "LaSc3Ag2", "space_group": "P4/mmm", "property": "magnetic ground state among collinear orders", "method": {"name": "r²SCAN", "program": "dft", "known_error": "On metals with no moment on V to Ni or in an f shell in our tests, it told rightly whether a magnet has a net moment or is an antiferromagnet in 4 of 7, gave moments to 7 of 18 that have no magnetic order, and made weak magnets' moments several times too large. Its competing phases and elements may have used any of our builds. Put on one zero, their energies agreed within 0.13 meV per atom in nine of ten, but about one magnetic run in fifty ended in another state."}, "notes": ["The moments are spins alone, and a site's is that within a sphere whose radius is about 0.4 of its atom's shortest bond.", "A label such as Sc2 counts that element's sites, in the structure's order."], "caution": "Some of these results are doubtful; see the notes after them.", "values": {"magnetic_order": "antiferromagnetic", "kind_of_order_is_decided_in_this_method": true, "net_moment_μB_per_formula_unit": 0.0, "site_moments_μB": {"Sc2": [0.38, -0.38]}, "list_of_orders": [{"order": "the ground state's order (spins opposed in none of the Sc2–Sc2 pairs at 3.43 Å, all at 5.29 Å and all at 6.77 Å)", "energy_meV_per_magnetic_atom": -24}, {"order": "spins opposed in none of the Sc2–Sc2 pairs at 3.43 Å, all at 5.29 Å and none at 6.77 Å", "energy_meV_per_magnetic_atom": -18.1}, {"order": "spins opposed in half of the Sc2–Sc2 pairs at 3.43 Å, none at 5.29 Å and none at 6.77 Å (0.2 μB on Sc)", "energy_meV_per_magnetic_atom": -11.5}, {"order": "spins opposed in half of the Sc2–Sc2 pairs at 3.43 Å, none at 5.29 Å and all at 6.77 Å (0.2 μB on Sc)", "energy_meV_per_magnetic_atom": -10.7}, {"order": "no moments", "energy_meV_per_magnetic_atom": 0}]}, "structure": {"cell": {"a": 3.447, "c": 11.843}, "sites": [["La", "1a", 0, 0, 0], ["Sc", "1d", 0.5, 0.5, 0.5], ["Sc", "2h", 0.5, 0.5, 0.2149], ["Ag", "2g", 0, 0, 0.3556]], "relaxed_in": "r²SCAN", "starting_structure": "a calculated one from the Alexandria database"}, "ground_state": {"method": "r²SCAN", "program": "dft", "energy_above_hull_meV_per_atom": 47}, "notes_on_the_results": {"notes": ["By their coarse meshes of k-points, the list's energies can be several meV off.", "Spins are parallel out to 4.88 Å, and opposed in all of the Sc2–Sc2 pairs at 5.09 Å and in all at 6.15 Å. The spins form alternating (001) layers, 5.1 to 6.8 Å apart. Only some starts reach its moments, and DFT often gives such a metal moments that the real one lacks, so this one's may not be real.", "This is the lowest state found from 15 collinear starts. The list's distances and energies, per magnetic atom, are from rougher runs with fewer k-points, on the structure relaxed from parallel spins. With the two compared states relaxed and with the full k-points, this state lies 34 meV per magnetic atom below the state without moments. The atoms that count as magnetic here are 2/3 of the Sc."]}}